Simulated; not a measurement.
{"formula": "Nb2NiIr", "space_group": "P4/mmm", "property": "Mössbauer parameters", "of": {"nucleus": "193Ir"}, "method": {"name": "r²SCAN", "program": "dft", "known_error": "These runs use's own PAW data, which differ from the ground state's."}, "notes": ["Spin–orbit coupling is left out, which can move the gradients at and beside Ir. In our tests it moved some heavy elements' by next to nothing, and Bi's in Bi₂Se₃ by over half."], "values": {"sites": {"Ir": {"isomer_shift_mm_per_s": 1.62, "quadrupole_splitting_mm_per_s": -0.68, "Vzz_1e21_V_per_m2": -4.4, "asymmetry": 0, "Vzz_axis": "along c"}}}, "structure": {"cell": {"a": 3.922, "c": 3.892}, "sites": [["Nb", "2e", 0, 0.5, 0.5], ["Ni", "1a", 0, 0, 0], ["Ir", "1c", 0.5, 0.5, 0]], "relaxed_in": "r²SCAN", "starting_structure": "a calculated one from the Alexandria database"}, "ground_state": {"method": "r²SCAN", "program": "dft", "energy_above_hull_meV_per_atom": 79, "magnetic_order": "none"}, "notes_on_the_results": {"notes": ["The parameters are for atoms at rest. Velocities are for the γ ray of 73 keV. The splitting has the sign of eQVzz, for the ground level's tabulated quadrupole moment Q of +751 mb (Stone, IAEA, INDC(NDS)-0833, 2021).", "By Löwdin's projections in the DFT code, Ir's d orbitals hold 7.93 electrons, and dxy + dx²−y² − (dxz + dyz)/2 − dz² is +0.02, with z along the axis of Vzz. These counts move charge from anions to cations, so they compare only between sites with like neighbours, and to about 0.03 electron. A positive imbalance makes Vzz more positive, but uneven p orbitals, which aren't counted, often outweigh it.", "The isomer shift is against Ir metal, from the density at the nucleus by a straight line that is fitted to the measured shifts of 7 sites. So few sites make the known error itself unsure, and five of them are complex ions, which we calculated in salts of our own choice."]}, "run_times": {"this_property": ["r²SCAN single point with electric field gradients (4 atoms, 16,000 k-points): 39 s on 4 vCPUs (Intel Xeon).", "r²SCAN single point with electric field gradients on a coarser k-mesh as a check (4 atoms, 6,300 k-points): 75 s on 4 vCPUs (Intel Xeon).", "r²SCAN single point (4 atoms, 3,528 k-points): 32 s on 4 vCPUs (AMD EPYC).", "Together these used 9.7 vCPU-minutes."]}}